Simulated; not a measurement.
{"property": "binding energies and charge levels of a defect pair", "host": "germanium", "formula": "Ge", "space_group": "Fd-3m", "defect": "Ga on a site of Ge next to an interstitial F", "symbol": "Ga_Ge–F_i", "method": "The defects' values and the gaps are calculated by DFT, and not measured. The main ones are the hybrid HSE06's, with r²SCAN's beside them where those were obtained. The program is the DFT code, a plane-wave PAW code, at 420 eV, with one mean-value k-point in each supercell. In every functional the cell is held at r²SCAN's lattice, and the host's sites and the distances between them are r²SCAN's. At each charge r²SCAN relaxed many starts in the small cell (sites, bonds made or broken, spins and random moves), and the best of those in the main cell. HSE06 then relaxed the best few at the charges that might be stable, with further starts where a carrier might settle on one atom. In the main cell the lowest states' energies add r²SCAN's change from that k-point to a 2×2×2 mesh. Charged cells have Kumagai and Oba's correction (Phys. Rev. B 89, 195205), by our own code, with the static permittivity. Band edges are the perfect crystal's in the same functional, a hybrid's from a coarse mesh plus r²SCAN's change to a fine one, and they aren't shifted to the measured gap. As a check of the size, r²SCAN's lowest structures were relaxed again in the large cell. There is no spin–orbit coupling, dispersion term or vibrational energy. Each run's spin is collinear and fixed. Open shells with no net spin were tried only on dangling bonds in a covalent crystal, or where some moments had turned over by themselves. Holes on separate anions were mostly tried only with parallel spins, so their net spin is undecided.", "known_error": "Against 60 measured levels of pairs, most of them in Si and none a deep one in an oxide, this method's HSE06 missed by 0.09 eV on average and by at most 0.42, so close levels or spins may be in the wrong order, and 14 of the 60 came out metastable or at or beyond a band's edge. Against 18 measured binding energies HSE06 missed by 0.21 eV on average and by at most 0.74, nearly always binding too strongly. Other functionals' values weren't checked against measurements. Levels in wide-gap oxides and nitrides are probably less sure, since they move with the share of exact exchange. The large cell moved about 95% of r²SCAN's levels and bindings by 0.09 eV or less, though it tends to move a layered host's further. Searching 61 defects again, with three times the random moves, found a lower state in HSE06 for 5 of them, by 0.2 to 0.5 eV, and at 7 of 183 stable charges.", "definitions": "The two parts are nearest neighbours of their kinds of site, and an interstitial lies beside its partner or on an atom beside it. A binding energy is the separate parts' energy less the pair's, so it's positive where they attract. At a fixed charge the parts share it in the cheapest way that their counted states allow, which may leave a hole (h⁺) or an electron (e⁻) to the crystal. At a given Fermi level each has its own stable charge, and electrons come and go at that level. A neutral defect is the lowest of its neutral state and its charged ones with their carriers given to the crystal, at the band's edge or self-trapped. Each charge has the lowest sites, shape and spin that were found for it, so a level may join states on unlike sites. Levels are thermodynamic. Stable charges, structures and unlabelled values are HSE06's. A level at or just beyond an edge is of a localised state, and may lie inside the real gap, above all where HSE06's is too narrow. Another functional's values are for the same charges, from its own valence band, and may lie outside its own gap. They're left out where no such state was obtained in it, or its lowest isn't counted. A state isn't counted if a carrier has over 30% of its weight spread on the far half of the atoms, so shallow, hydrogen-like levels are missing, and such a donor or acceptor shows as charged across the gap. Nor is one in which the host breaks down at an extreme charge, by joining its anions with more holes than the parts bring or by further atoms leaving their sites, though most that have a milder charge's shape do count, as do most pairs with v_O at +2. Such states weren't searched in full. A state's energy is its cell's less the perfect cell's, with its electrons exchanged at the valence band's top and no reservoir for its atoms. Its nearest atoms are in Å from its middle. An atom's moment is the spin in its share of the cell, which can be a neighbour's dangling bond's. A small v is a vacancy.", "notes_with_values_in_HSE06_unless_they_name_another_method": [], "band_gap_eV": {"HSE06": 0.75, "r2SCAN": 0.35}, "binding_energies": {"at_fixed_charge": [{"reaction": "Ga_Ge(-1) + F_i(+1) → Ga_Ge–F_i(0)", "binding_eV": {"HSE06": 0.71, "r2SCAN": 0.71, "r2SCAN_in_the_large_cell": 0.71}}, {"reaction": "Ga_Ge(-1) + F_i(-1) → Ga_Ge–F_i(-2)", "binding_eV": {"HSE06": -0.28, "r2SCAN": -0.27, "r2SCAN_in_the_large_cell": -0.27}}], "by_fermi_level_in_HSE06": [{"fermi_level": "the valence band's top", "reaction": "Ga_Ge(-1) + F_i(+1) → Ga_Ge–F_i(0)", "binding_eV": {"HSE06": 0.71}}, {"fermi_level": "mid-gap", "reaction": "Ga_Ge(-1) + F_i(-1) → Ga_Ge–F_i(0) + 2 e⁻", "binding_eV": {"HSE06": 0.2}}, {"fermi_level": "the conduction band's bottom", "reaction": "Ga_Ge(-1) + F_i(-1) → Ga_Ge–F_i(-2)", "binding_eV": {"HSE06": -0.28}}], "between_neutral_defects_in_HSE06": {"binding_eV": {"HSE06": 0.95}, "with_their_carriers_in_the_crystal": ["Ga_Ge(-1)", "F_i(-1)"]}}, "stable_charges_in_HSE06": [0, -2], "charge_transition_levels": [{"transition": "(0/-2)", "above_valence_band_eV": {"HSE06": 0.61, "r2SCAN": 0.4, "r2SCAN_in_the_large_cell": 0.41}, "below_conduction_band_in_HSE06_eV": 0.13}], "parts_alone": {"Ga_Ge": {"stable_charges_in_HSE06": [-1], "charge_transition_levels": []}, "F_i": {"stable_charges_in_HSE06": [1, -1], "charge_transition_levels": [{"transition": "(+1/-1)", "above_valence_band_eV": {"HSE06": 0.12, "r2SCAN": -0.09, "r2SCAN_in_the_large_cell": -0.08}, "below_conduction_band_in_HSE06_eV": 0.63}]}}, "states": [{"method": "HSE06, with r²SCAN's change to the finer mesh in its energy", "charge": 0, "stable_for_fermi_levels_eV": [0.0, 0.61], "net_spin_μB": 0, "structure": "One F lies between the sites, with 1 Ge at 1.84 Å and 1 Ga at 1.94 Å. One Ga lies 0.62 Å from a 4-fold site of Ge, with 1 F at 1.94 Å and 3 Ge at 2.40 to 2.41 Å. Those two atoms are 1.94 Å apart.", "energy_eV": {"HSE06": -294.892}, "of_which_Kumagai_Oba_correction_eV": 0, "nearest_atoms": ["F -0.72 -0.46 -0.46", "Ga 0.72 0.46 0.46", "Ge -1.43 -1.67 -1.66", "Ge 1.85 -1.33 1.58", "Ge 1.86 1.59 -1.33", "Ge -1.02 1.65 1.64", "Ge -2.60 0.10 -2.87", "Ge -2.60 -2.87 0.10"], "next_state_found": {"method": "HSE06", "higher_by_eV": {"HSE06": 0.44}, "net_spin_μB": 0, "structure": "One F lies between the sites, with 2 Ge at 1.89 to 1.92 Å. One Ga lies on a 4-fold site of Ge, with 4 Ge at 2.41 to 2.45 Å. Those two atoms are 3.59 Å apart. Of the host's other atoms, these have drawn apart: Ge–Ge from 2.46 to 3.68 Å."}}, {"method": "HSE06, with r²SCAN's change to the finer mesh in its energy", "charge": -2, "stable_for_fermi_levels_eV": [0.61, 0.75], "net_spin_μB": 0, "structure": "One F lies between the sites, with 10 Ge at 2.39 to 2.89 Å. One Ga lies on a 4-fold site of Ge, with 4 Ge at 2.43 Å. Those two atoms are 5.03 Å apart.", "energy_eV": {"HSE06": -293.664}, "of_which_Kumagai_Oba_correction_eV": 0.254, "nearest_atoms": ["F 1.45 1.45 -1.45", "Ga -1.45 -1.45 1.45", "Ge 2.79 2.79 0.00", "Ge 2.79 0.00 -2.79", "Ge 0.00 2.79 -2.79", "Ge -0.05 -0.05 0.05", "Ge -2.85 -2.85 0.04", "Ge -0.04 -2.85 2.85", "Ge -2.85 -0.04 2.85", "Ge 4.26 1.39 -1.39", "Ge 1.39 4.26 -1.39", "Ge 1.39 1.39 -4.26", "Ge 1.38 -1.44 -1.38", "Ge -1.44 1.38 -1.38", "Ge 1.38 1.38 1.44"], "next_state_found": {"method": "HSE06, with r²SCAN's change to the finer mesh in its energy", "higher_by_eV": {"HSE06": 0.03}, "net_spin_μB": 0, "structure": "One F lies between the sites, with 1 Ga at 2.31 Å and 9 Ge at 2.45 to 2.87 Å. One Ga lies on a 4-fold site of Ge, with 1 F at 2.31 Å and 4 Ge at 2.44 to 2.49 Å. Those two atoms are 2.31 Å apart."}}], "search": {"charges_tried": [-4, -3, -2, -1, 0, 1, 2], "r2SCAN_relaxations_in_the_small_cell": 374, "r2SCAN_relaxations_in_the_main_cell": 17, "HSE06_relaxations": 5}, "host_crystal": {"lattice": "relaxed in r²SCAN", "primitive_cell_Å": ["0.0000 2.8377 -2.8377", "-2.8373 -2.8377 0.0000", "0.0000 2.8377 2.8377"], "atoms_Å": ["Ge -2.1280 0.7094 -2.1283", "Ge -0.7093 2.1283 2.1283"], "static_permittivity_in_r2SCAN_xx_yy_zz": [17.6, 17.6, 17.6], "supercells": {"small": {"atoms": 64, "nearest_image_Å": 11.3}, "main": {"atoms": 216, "nearest_image_Å": 17.0, "matrix": [[3, 6, 3], [3, 0, 3], [3, 0, -3]], "k_point": [0.23, -0.23, -0.25]}, "large": {"atoms": 440, "nearest_image_Å": 23.7}}}, "run_times": ["search of many r²SCAN relaxations, four at a time, in the small cell, 11 runs (64 to 65 atoms): 505 to 2,230 s each on 16 vCPUs (AMD EPYC).", "r²SCAN relaxation, in the main cell: 79 s on 32 vCPUs (AMD EPYC).", "r²SCAN relaxation, in the main cell, 17 runs: 7 to 14 s each on one H100.", "HSE06 band edges, in the primitive cell (2 atoms): 10 s on 32 vCPUs (AMD EPYC).", "r²SCAN band edges, in the primitive cell, 2 runs (2 atoms): 6 to 20 s each on 32 vCPUs (AMD EPYC).", "HSE06 relaxation, in the main cell, 6 runs: 16 to 20 s each on one H100.", "r²SCAN single point, in the main cell on 2×2×2 k-points: 239 s on 32 vCPUs (AMD EPYC).", "r²SCAN single point, in the main cell on 2×2×2 k-points, 8 runs: 10 to 11 s each on one H100.", "r²SCAN single point, in the main cell, 4 runs: 5 s each on one H100.", "r²SCAN relaxation, in the large cell, 3 runs: 14 to 22 s each on one H100."]}